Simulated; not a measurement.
{"step": "Ta(CH3)F4* → TaF4* + CH3*", "face": "Al₃Ta(110)", "about": "Part of a network of reactions for the thermal atomic layer deposition of Al3Ta on itself. The slab was cut from the crystal at rev-vdW-DF2's lattice (a = 3.846, c = 8.550 Å), and is 8.1 Å thick, with its lowest 57% of atoms held and Al outermost. In rev-vdW-DF2 it had the lowest surface energy of 23 endings of 9 low-index faces that aren't polar, each in its smallest cell, at chemical potentials midway between those of the film's equilibria with its two neighbouring solids. In rev-vdW-DF2's tests of this slab with Cl, CO and an adatom, a finer k-mesh than the energies' moved an energy of adsorption by up to 0.01 eV (0.7%), a wider cell (where the site was the same) by 0.01 eV (0.6%), and more held layers by 0.04 eV (2.3%), where the percentages are of those energies' mean size.", "method": "Plane-wave PAW DFT in our DFT code. rev-vdW-DF2 made the structures and vibrations, from starts that learned potentials proposed, and r²SCAN+rVV10, optB88-vdW and RPBE are single points on those structures. optB88-vdW is close kin to rev-vdW-DF2, so their agreement shows little, and RPBE has no dispersion, so it binds large fragments too weakly. A star marks what is adsorbed. Each fragment is alone in its cell on a clean face, where a film that grows is crowded and rough. Energies are electronic, with no zero-point energy unless they say so. The slab is Al66Ta18, with its lowest 48 atoms held, in a cell of 1.40 nm² by 25 Å, with a dipole correction. Its k-mesh is 2×2 shifted for structures and 3×3 for energies, which are extrapolated from a Gaussian smearing of 0.2 eV. Each energy had a search for lower electronic states. rev-vdW-DF2's also tested for a magnet, and the other methods have spin only where it found one. Wavenumbers are with the slab held still, so by the reduced mass the stretch of a bond to one of its atoms is too low, by up to about half where that atom is much the lighter. Reactants and products are each at their lowest found, and apart, from runs that aren't among those timed here. Atoms count as bonded within 1.22 times the sum of their covalent radii plus 0.1 Å, and hollows of different stacking aren't told apart.", "search": "The learned potential PET-MAD began 18 scans and 40 guesses with the bonds half made, and refined the lowest, which it also tried at 24 other places. Another learned potential climbed from 32 copies of the lowest tops. DFT tried 2 of the lowest paths, and a lower one may exist. Moves between sites and conformers are taken to be faster than the step. One calculator jumped between all these structures, which is the likely cause of any warning on its trajectory's energy.", "known_errors": ["Against 15 barriers of small molecules on Ru, Rh, Ir and NiAl, derived from measurements (three are those of functionals that match molecular beams, one of them RPBE), the mean absolute error was 0.41 eV (46% of the mean size) in rev-vdW-DF2, 0.50 (55%) in r²SCAN+rVV10, 0.35 (39%) in optB88-vdW and 0.16 (18%) in RPBE. On average rev-vdW-DF2 put the 7 from the gas 0.56 eV (77%) too low, the 5 splittings on the surface 0.29 eV (31%) too low and the 3 recombinations 0.28 eV (22%) too high. In rev-vdW-DF2, 29 differences between them of over 0.2 eV (0.87 on average) were 58% off, and 86% had the right sign. So rev-vdW-DF2 missed our pass mark (0.2 eV and 25%, with differences under 50% off and 85% right in sign). RPBE met it. Trends between faces are barely tested. No measured case had a halogen, a precursor or a large ligand, or was on Mo or a silicide.", "In all 26 whole reactions that were checked against tabulated enthalpies (of metal halides, carbonyls and RuO₄), all four methods put the way from the gaseous precursor to the film too far uphill, by a mean 1.6 to 1.9 eV a molecule (47% to 57% of the mean size). Their spread doesn't show this error, and how it's shared among the steps is unknown.", "A random 162 steps were searched again on PET-MAD alone, about three times as hard and from another seed. In rev-vdW-DF2 its top was over 0.1 eV lower (about 14% of a typical barrier) in 24, and that much higher in 11. Only 10 of the lower ones were converged saddles that lead to the products, and those were at most 0.5 eV lower.", "As a test of the program alone, VASP made r²SCAN+rVV10 single points on the same structures for 1099 steps of smaller fragments without spin. Its barriers differed from our DFT code's by a mean 0.004 eV (0.6% of their mean size), and by at most 0.03."], "outcome": "The top is a saddle that was converged on DFT's forces, with a negative curvature along its mode. DFT relaxations from its two sides gave the structures before and after it. Those could stop at 0.05 eV/Å, so either may be a shelf and no true minimum.", "top_above_the_reactants_eV": {"rev-vdW-DF2": 0.26, "r²SCAN+rVV10": 0.37, "optB88-vdW": 0.28, "RPBE": 0.19, "range": "0.18 eV, 65% of their mean size (0.11 eV without RPBE)"}, "reaction_energy_eV": {"rev-vdW-DF2": -0.13, "r²SCAN+rVV10": 0.05, "optB88-vdW": -0.11, "RPBE": -0.34, "range": "0.39 eV, 248% of their mean size (0.18 eV without RPBE)", "signs": "differ"}, "rates": {"about": "By transition-state theory, at kT/h over the highest in free energy of the top and the two sides, with no tunnelling, diffusion or count of equivalent paths. Where two fragments meet, a constant is per site, and is to be multiplied by both coverages. The adsorbate's atoms vibrate harmonically on a rigid slab, with imaginary modes and those under 50 cm⁻¹ raised to that, which understates the entropy of what is loosely bound.", "°C": [200, 300, 400], "forward": {"rev-vdW-DF2_zero_point_change_to_the_top_eV": -0.01, "rev-vdW-DF2_prefactor_over_the_top_at_300_°C_per_s": "3.0e+12", "log10_rate_constant_per_s": {"rev-vdW-DF2": [9.7, 10.2, 10.6], "r²SCAN+rVV10": [8.6, 9.3, 9.8], "optB88-vdW": [9.5, 10.1, 10.4], "RPBE": [10.5, 10.8, 11.1], "range": [1.9, 1.5, 1.3], "range_without_RPBE": [1.1, 0.9, 0.8]}}, "backward": {"rev-vdW-DF2_zero_point_change_to_the_top_eV": 0.04, "rev-vdW-DF2_prefactor_over_the_top_at_300_°C_per_s": "3.0e+11", "log10_rate_constant_per_s": {"rev-vdW-DF2": [7.0, 7.7, 8.2], "r²SCAN+rVV10": [7.7, 8.3, 8.8], "optB88-vdW": [6.9, 7.7, 8.2], "RPBE": [5.4, 6.4, 7.2], "range": [2.3, 1.9, 1.6], "range_without_RPBE": [0.8, 0.6, 0.6]}}}, "in_rev-vdW-DF2": {"apart": {"Ta(CH3)F4*": "Ta to 4 Al and 1 Ta; F to 1 Al (×4)", "TaF4*": "Ta to 4 Al and 1 Ta; F to 1 Al (×4)", "CH3*": "C to 1 Al"}, "along_the_path": {"before": {"eV_against_the_top_on_the_structures_mesh": -0.16, "parting_Ta1–C2_Å": 2.46, "bonded": "Ta to 4 Al and 1 Ta; C to 1 Al; F to 1 Al (×3)"}, "top": {"eV_against_the_top_on_the_structures_mesh": 0.0, "parting_Ta1–C2_Å": 3.23, "bonded": "Ta to 4 Al and 1 Ta; C to 1 Al; F to 1 Al (×3)"}, "after": {"eV_against_the_top_on_the_structures_mesh": 0.0, "parting_Ta1–C2_Å": 3.47, "bonded": "Ta to 4 Al and 1 Ta; C to 1 Al; F to 1 Al (×3)"}}, "at_the_top": {"bonds_to_the_slab_Å": {"Ta1–Ta(s)": [2.68], "Ta1–Al(s)": [2.94, 2.98, 3.04, 3.05], "C2–Al(s)": [2.05], "F6–Al(s)": [1.83], "F8–Al(s)": [2.01], "F9–Al(s)": [1.94]}, "own_bonds_Å": {"C2–H3": 1.1, "C2–H4": 1.1, "C2–H5": 1.1, "Ta1–F6": 2.13, "Ta1–F7": 1.9, "Ta1–F8": 2.02, "Ta1–F9": 2.05}, "bader_charge_e": -2.27, "bader_charges_e": {"Ta1": 1.56, "C2": -0.66, "H3": 0.01, "H4": -0.01, "H5": -0.01, "F6": -0.85, "F7": -0.68, "F8": -0.82, "F9": -0.82}, "work_function_eV": {"clean": 4.01, "with_it": 4.19}, "d_band_centre_of_the_bonded_atoms_when_clean_eV": 0.47, "largest_move_of_a_slab_atom_Å": 0.31, "wavenumbers_cm-1": "17i 69 79 95 107 115 160 190 198 251 259 280 307 358 406 421 435 457 594 633 679 1164 1382 1389 2913 2989 3037", "structure_Å": "Ta1 0.00 0.00 1.52; C2 0.92 3.04 2.15; H3 1.94 3.23 2.53; H4 0.40 4.00 2.05; H5 0.39 2.45 2.92; F6 0.90 -1.91 1.80; F7 1.69 0.37 2.29; F8 -1.43 1.37 1.91; F9 -1.51 -1.34 1.85; Ta(s) -0.07 0.08 -1.15; Al(s) 1.34 -2.16 0.04; Al(s) -1.53 2.20 0.08; Al(s) -1.57 -2.07 0.05; Al(s) 1.33 2.43 0.23"}}, "run_times": ["a search for a fragment's poses with the learned potential PET-MAD (93 atoms): 559 s on 16 vCPUs (AMD EPYC).", "a search for a step's saddles with the learned potential PET-MAD (93 atoms): 470 s on 16 vCPUs (AMD EPYC).", "rev-vdW-DF2 search for a saddle and its ends in our DFT code, with the learned potential PET-MAD choosing the steps, 2 runs (93 atoms): 367 to 431 s each on 16 vCPUs (AMD EPYC).", "rev-vdW-DF2 relaxation of a slab in our DFT code (84 atoms): 35 s on 16 vCPUs (AMD EPYC).", "rev-vdW-DF2 single point on a slab in our DFT code, with a search for lower electronic states, 3 runs (84 to 93 atoms): 18 to 276 s each on 16 vCPUs (AMD EPYC).", "r²SCAN+rVV10 single point on a slab in our DFT code, with a search for lower electronic states, 2 runs (84 to 93 atoms): 126 to 152 s each on 16 vCPUs (AMD EPYC).", "optB88-vdW single point on a slab in our DFT code, with a search for lower electronic states, 2 runs (84 to 93 atoms): 29 to 96 s each on 16 vCPUs (AMD EPYC, Intel Xeon).", "RPBE single point on a slab in our DFT code, with a search for lower electronic states, 2 runs (84 to 93 atoms): 28 to 99 s each on 16 vCPUs (AMD EPYC, Intel Xeon).", "searches for saddles and their ends with a learned potential, and not DFT (93 atoms): 47 s on one shared H100.", "rev-vdW-DF2 force constants of an adsorbate by finite differences in our DFT code, 2 runs (93 atoms): 323 to 695 s each on 16 vCPUs (AMD EPYC, Intel Xeon)."]}